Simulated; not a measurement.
{"formula": "Cs2MgZnP2", "space_group": "Ibam", "property": "band gap", "method": {"name": "HSE06, without phonons or spin–orbit coupling, but for the values that name the coupling", "program": "dft", "known_error": "In our tests on 150 semiconductors to which it gave 1 to 4 eV, HSE06 missed the measured gap by 0.3 eV on average, and was up to about 1 eV too narrow in ionic ones."}, "notes": ["Coordinates of k are in the reciprocal axes of the conventional cell."], "structure": {"cell": {"a": 6.154, "b": 17.045, "c": 6.194}, "sites": [["Cs", "8j", 0.2459, 0.3237, 0], ["Mg", "4a", 0, 0, 0.25], ["Zn", "4b", 0.5, 0, 0.25], ["P", "8j", 0.2386, 0.5794, 0]], "relaxed_in": "r²SCAN+rVV10", "starting_structure": "a calculated one from the Alexandria database"}, "values": {"band_gap_eV": 1.49, "gap_type": "indirect, but nearly direct", "valence_top_at": "zone-boundary point k = (0, 1, 0)", "conduction_bottom_at": "Γ", "least_direct_gap_eV": 1.5, "least_direct_gap_at": "Γ", "band_gap_with_spin_orbit_eV": 1.47}, "ground_state": {"method": "r²SCAN+rVV10", "program": "dft", "energy_above_hull_meV_per_atom": 15, "band_gap_eV": 1.06, "magnetic_order": "none"}, "notes_on_the_results": {"notes": ["The gap with spin–orbit coupling is HSE06's, less the 0.02 eV that the coupling takes from the gap in r²SCAN on this structure."]}, "run_times": {"this_property": ["HSE06 single point with band energies (12 atoms, 64 k-points, bands at 1 k-point): 31 s on 16 vCPUs (Intel Xeon).", "r²SCAN single point, 2 runs (12 atoms): 8 s (32 k-points) and 12 s (120 k-points) on 4 vCPUs (Intel Xeon).", "r²SCAN single point with band energies (12 atoms, 32 k-points, bands at 60 k-points): 6 s on 16 vCPUs (Intel Xeon).", "r²SCAN single point with band energies, 3 runs (12 atoms, 32 k-points): from 6 s (bands at 5 k-points) to 10 s (bands at 7 k-points) on 4 vCPUs, summing to 25 s.", "r²SCAN+SOC single point with band energies (12 atoms, 32 k-points, with a search for the band edges over many further k-points): 17 s on 16 vCPUs (Intel Xeon).", "Together these used 17 vCPU-minutes.", "Of these, the runs added for a study of the band edges with spin–orbit coupling (methods run: r²SCAN, r²SCAN+SOC) used 9.1 vCPU-minutes.", "A calculation may also rest on runs that weren't added for it."]}}